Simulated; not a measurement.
{"layers_of": "Cp", "formula": "C5H5", "series": "Only the coverage changes.", "abbreviations": {"Cp": "cyclopentadienyl, C5H5"}, "face": "β-Mo₂N(001)", "about": "Part of a network of reactions for the thermal atomic layer deposition of Mo2N on itself. The slab was cut from the crystal at rev-vdW-DF2's lattice (a = 4.244, c = 7.987 Å), and is 10.3 Å thick, with its lowest 67% of atoms held and Mo and N outermost. In rev-vdW-DF2 it had the lowest surface energy of 12 endings with the film's own formula, of 8 low-index faces that aren't polar, each in its smallest cell. In rev-vdW-DF2's tests of this slab with Cl, CO and an adatom, a finer k-mesh than the energies' moved an energy of adsorption by up to 0.03 eV (1.3%), a wider cell (where the site was the same) by 0.01 eV (0.4%), and more held layers by 0.01 eV (0.6%), where the percentages are of those energies' mean size. In rev-vdW-DF2 3.5% of the bulk crystal's phonon modes are imaginary, down to 125i cm⁻¹, so it may distort, though this slab didn't. By that functional's static energies this ending would take up more N wherever the film is stable, so a lone fragment here binds to a face that would probably be partly covered. Vibrations are taken on a rigid slab, so by the reduced mass the stretch of a bond to one of its N, other than H's, can be a quarter or more too low. The film is taken to be this form of the crystal, though it may grow in another, or be amorphous.", "method": "Plane-wave PAW DFT in our DFT code. rev-vdW-DF2 made the structures and vibrations, from starts that learned potentials proposed, and r²SCAN+rVV10, optB88-vdW and RPBE are single points on those structures. optB88-vdW is close kin to rev-vdW-DF2, so their agreement shows little. RPBE has no dispersion, so it binds large fragments too weakly, to the slab and to each other. A star marks what is adsorbed. Energies are electronic, with no zero-point energy unless they say so. PET-MAD ran with D3 dispersion. The slab is Mo108N54, with its lowest 108 atoms held, in a cell of 1.62 nm² by 27.5 Å, with a dipole correction. Its k-mesh is 2×2 shifted for structures and 2×2 shifted for energies, which are extrapolated from a Gaussian smearing of 0.2 eV. Each energy had a search for lower electronic states. rev-vdW-DF2's also tested for a magnet, and the other methods have spin only where it found one. Each layer is the lowest that was found with every copy whole and touching the slab, and with no atom of the slab over about 1.8 Å from its site. It has to repeat with the cell, so an order that doesn't fit is missed. Copies may not come within bonding distance, of about 1.25 single bonds, except by metal, Si or B atoms, or as bare P. Nothing here tests a layer against breaking up, or against a compound of the film. The cell holds only a few copies, and some counts can't pack evenly in it. So where the binding jumps, and by how much, depends on the cell as well as on the ligand. ", "known_errors": ["Against 9 binding energies of H, O and small molecules on Ru, Rh and Ir, derived from measurements, the mean absolute error was 0.33 eV (29% of the mean size) in rev-vdW-DF2, 0.49 (43%) in r²SCAN+rVV10, 0.33 (29%) in optB88-vdW and 0.29 (25%) in RPBE. In rev-vdW-DF2, all of them were too strong. RPBE's error is mostly that of NH₃ and two alkanes, which it binds too weakly or not at all. In rev-vdW-DF2, 7 differences between them of over 0.2 eV (0.61 on average) were 25% off, and 100% had the right sign. So rev-vdW-DF2 missed our pass mark (0.2 eV and 25%, with differences under 50% off and 85% right in sign). Trends between faces are barely tested. No measured case had a halogen, a precursor or a large ligand, or was on Mo or a compound.", "Against the 7 densest layers seen in vacuum on Ru and Rh, the mean absolute error was 0.10 of a layer (17% of the mean size) in rev-vdW-DF2, 0.14 (23%) in r²SCAN+rVV10, 0.10 (17%) in optB88-vdW and 0.08 (14%) in RPBE. Ours end where one more molecule binds by under 30 kT, partly at assumed temperatures, and Cl's and Br's were 56% and 31% too dense in rev-vdW-DF2, though slow sticking may limit the measured ones. Against 2 measured falls of binding with coverage on Ru, the mean absolute error was 0.18 eV (41% of the mean size) in rev-vdW-DF2, 0.15 (34%) in r²SCAN+rVV10, 0.18 (40%) in optB88-vdW and 0.07 (16%) in RPBE. So rev-vdW-DF2 met our pass mark (20% in the layers, and 0.2 eV and 50% in the falls). No measured case was of a large ligand, or on Mo or a compound.", "For 42 random fragments and faces, a search twice as long from another seed differed by 0.010 eV a copy on average over 216 counts (4% of their mean change with coverage), and 0.24 at worst, where no atom of the slab had moved by over 0.8 Å. Where one had, it was 0.037 eV a copy on average over 69 counts (11% of their mean change with coverage), and 0.23 at worst.", "In 54 random cases with no spin in the narrower cells, VASP's r²SCAN+rVV10 gave the changes in a copy's mean energy with coverage within 0.011 eV of this program's on average (2.4% of their mean size), and 0.05 eV at worst."], "search": "At each count the learned potential PET-MAD began 80 to 96 relaxations, of ordered and random arrangements and of changes to the lowest. Another learned potential also ranked the lowest, with short anneals. DFT relaxed up to 4 of each count, and a lower one may exist.", "reaction": "5 CH4(g) → (Cp)* + 7.5 H2(g)", "how_to_read": "A further copy's energy is the mean for those added since the row before. Structures have z from the clean slab's highest atom, and leave out H. Distances between copies leave out H.", "clean_face_in_rev-vdW-DF2": {"sides_Å": [[12.73, 0.0], [0.0, 12.73]], "repeats_of_its_smallest_cell": 9, "work_function_eV": 4.16, "highest_atoms_Å": "Mo 2.13 0.00 -2.16; Mo 2.13 4.24 -2.16; Mo 2.13 8.49 -2.16; Mo 6.38 0.00 -2.16; Mo 6.38 4.25 -2.17; Mo 6.38 8.49 -2.16; Mo 10.62 0.00 -2.16; Mo 10.62 4.24 -2.16; Mo 10.62 8.49 -2.16; N 12.74 0.00 -2.25; N 12.74 4.24 -2.25; N 12.74 8.49 -2.25; N 4.25 0.00 -2.25; N 4.26 4.24 -2.25; N 4.25 8.49 -2.25; N 8.50 0.00 -2.25; N 8.50 4.24 -2.25; N 8.50 8.49 -2.25; Mo 12.74 2.12 -2.05; Mo 12.74 6.37 -2.05; Mo 12.74 10.61 -2.05; Mo 4.25 2.12 -2.05; Mo 4.25 6.37 -2.05; Mo 4.25 10.61 -2.05; Mo 8.50 2.12 -2.05; Mo 8.50 6.37 -2.05; Mo 8.50 10.61 -2.05; Mo 2.13 2.12 -0.35; Mo 2.13 6.37 -0.34; Mo 2.13 10.61 -0.35; Mo 6.38 2.12 -0.34; Mo 6.38 6.37 -0.34; Mo 6.38 10.61 -0.35; Mo 10.62 2.12 -0.34; Mo 10.62 6.37 -0.35; Mo 10.62 10.61 -0.34; N 2.13 0.00 0.00; N 2.13 4.24 0.00; N 2.13 8.49 0.00; N 6.38 0.00 0.00; N 6.38 4.24 0.00; N 6.38 8.49 0.00; N 10.62 0.00 0.00; N 10.62 4.24 0.00; N 10.62 8.49 0.00; Mo 12.74 0.00 -0.26; Mo 12.74 4.24 -0.25; Mo 12.74 8.49 -0.26; Mo 4.25 0.00 -0.25; Mo 4.25 4.24 -0.26; Mo 4.25 8.49 -0.26; Mo 8.50 0.00 -0.26; Mo 8.50 4.24 -0.26; Mo 8.50 8.49 -0.25"}, "layers": [{"copies": 1, "per_nm²": 0.6, "each_further_copy_eV": {"rev-vdW-DF2": 3.81, "r²SCAN+rVV10": 4.39, "optB88-vdW": 3.87, "RPBE": 5.81, "range": "2.00 eV, 45% of their mean size (0.58 eV without RPBE)", "signs": "agree"}, "in_rev-vdW-DF2": {"copies_by_their_bonds": {"C to 1 Mo (×2); C to 2 Mo (×2); H to 1 Mo (×2)": 1}, "bonds_to_the_slab_Å": {"C–Mo": "2.30 to 2.46", "H–Mo": "2.14"}, "mean_bader_charge_e": -0.76, "work_function_eV": 3.9, "largest_move_of_a_slab_atom_Å": 0.15, "structure_Å": "C 4.20 7.98 2.16; C 5.54 7.67 2.51; C 5.88 6.36 2.09; C 4.67 5.76 1.50; C 3.63 6.80 1.52"}}, {"copies": 2, "per_nm²": 1.2, "each_further_copy_eV": {"rev-vdW-DF2": 3.85, "r²SCAN+rVV10": 4.4, "optB88-vdW": 3.9, "RPBE": 5.93, "range": "2.08 eV, 46% of their mean size (0.55 eV without RPBE)", "signs": "agree"}, "mean_of_all_copies_eV": {"rev-vdW-DF2": 3.83, "r²SCAN+rVV10": 4.39, "optB88-vdW": 3.89, "RPBE": 5.87}, "in_rev-vdW-DF2": {"copies_by_their_bonds": {"C to 1 Mo (×2); C to 2 Mo (×2); H to 1 Mo (×2)": 2}, "bonds_to_the_slab_Å": {"C–Mo": "2.28 to 2.45", "H–Mo": "2.10 to 2.17"}, "to_the_nearest_other_copy_Å": "3.41", "mean_bader_charge_e": -0.79, "work_function_eV": 3.72, "largest_move_of_a_slab_atom_Å": 0.2, "structure_Å": "C 12.79 3.69 2.20; C 11.47 3.33 2.57; C 11.14 2.04 2.10; C 12.34 1.48 1.48; C 13.37 2.54 1.51; C 8.42 8.00 2.16; C 9.76 7.73 2.49; C 10.13 6.42 2.07; C 8.93 5.78 1.50; C 7.87 6.81 1.51"}}, {"copies": 3, "per_nm²": 1.9, "each_further_copy_eV": {"rev-vdW-DF2": 3.87, "r²SCAN+rVV10": 4.4, "optB88-vdW": 3.92, "RPBE": 5.93, "range": "2.06 eV, 45% of their mean size (0.53 eV without RPBE)", "signs": "agree"}, "mean_of_all_copies_eV": {"rev-vdW-DF2": 3.84, "r²SCAN+rVV10": 4.4, "optB88-vdW": 3.9, "RPBE": 5.89}, "in_rev-vdW-DF2": {"copies_by_their_bonds": {"C to 1 Mo (×2); C to 2 Mo (×2); H to 1 Mo (×2)": 3}, "bonds_to_the_slab_Å": {"C–Mo": "2.28 to 2.46", "H–Mo": "2.11 to 2.15"}, "to_the_nearest_other_copy_Å": "3.40 to 4.22", "mean_bader_charge_e": -0.81, "work_function_eV": 3.54, "largest_move_of_a_slab_atom_Å": 0.2, "structure_Å": "C 4.30 8.99 2.16; C 2.98 9.35 2.53; C 2.66 10.65 2.10; C 3.87 11.22 1.49; C 4.89 10.16 1.50; C 10.09 6.32 2.11; C 9.68 5.04 2.57; C 8.36 4.76 2.18; C 7.85 5.94 1.48; C 8.92 6.95 1.48; C 0.07 3.74 2.16; C 1.37 3.34 2.51; C 1.64 2.02 2.09; C 0.41 1.50 1.48; C -0.58 2.60 1.51"}}, {"copies": 4, "per_nm²": 2.5, "each_further_copy_eV": {"rev-vdW-DF2": 4.51, "r²SCAN+rVV10": 5.11, "optB88-vdW": 4.43, "RPBE": 6.35, "range": "1.92 eV, 38% of their mean size (0.68 eV without RPBE)", "signs": "agree"}, "mean_of_all_copies_eV": {"rev-vdW-DF2": 4.01, "r²SCAN+rVV10": 4.57, "optB88-vdW": 4.03, "RPBE": 6.0}, "in_rev-vdW-DF2": {"copies_by_their_bonds": {"C to 1 Mo (×2); C to 2 Mo (×2); H to 1 Mo (×2)": 3, "C to 1 Mo (×3)": 1}, "bonds_to_the_slab_Å": {"C–Mo": "2.27 to 2.54", "H–Mo": "2.09 to 2.16"}, "to_the_nearest_other_copy_Å": "3.41 to 4.19", "mean_bader_charge_e": -0.75, "work_function_eV": 3.6, "largest_move_of_a_slab_atom_Å": 0.23, "structure_Å": "C 8.55 12.22 2.15; C 7.23 11.89 2.52; C 6.88 10.58 2.10; C 8.08 9.99 1.48; C 9.12 11.05 1.48; C -0.07 0.46 2.14; C 1.26 0.74 2.51; C 1.66 2.03 2.09; C 0.48 2.68 1.48; C -0.59 1.66 1.46; C 10.90 5.13 2.78; C 10.05 4.04 2.89; C 8.77 4.36 2.31; C 8.85 5.72 1.88; C 10.21 6.20 2.09; C 4.28 4.79 2.22; C 2.97 5.14 2.60; C 2.62 6.42 2.11; C 3.81 6.99 1.47; C 4.85 5.94 1.51"}}, {"copies": 5, "per_nm²": 3.1, "each_further_copy_eV": {"rev-vdW-DF2": 4.72, "r²SCAN+rVV10": 5.28, "optB88-vdW": 4.6, "RPBE": 6.84, "range": "2.24 eV, 42% of their mean size (0.68 eV without RPBE)", "signs": "agree"}, "mean_of_all_copies_eV": {"rev-vdW-DF2": 4.15, "r²SCAN+rVV10": 4.72, "optB88-vdW": 4.14, "RPBE": 6.17}, "in_rev-vdW-DF2": {"copies_by_their_bonds": {"C to 1 Mo (×2); C to 2 Mo (×2); H to 1 Mo (×2)": 2, "C to 1 Mo (×3)": 1, "C to 1 Mo (×5)": 1, "C to 1 Mo (×2)": 1}, "bonds_to_the_slab_Å": {"C–Mo": "2.23 to 2.69", "H–Mo": "2.08 to 2.12"}, "to_the_nearest_other_copy_Å": "3.29 to 3.68", "mean_bader_charge_e": -0.69, "work_function_eV": 3.74, "largest_move_of_a_slab_atom_Å": 0.23, "structure_Å": "C 4.27 3.69 2.17; C 5.57 3.29 2.56; C 5.86 1.98 2.10; C 4.65 1.47 1.46; C 3.65 2.55 1.48; C 2.36 12.00 2.81; C 1.45 13.04 2.89; C 0.22 12.63 2.25; C 0.40 11.28 1.82; C 1.78 10.90 2.09; C 8.98 9.19 2.10; C 7.61 9.27 2.24; C 7.12 10.60 1.91; C 8.33 11.37 1.55; C 9.54 10.50 1.72; C -0.10 7.95 2.18; C 1.19 7.60 2.63; C 1.58 6.34 2.13; C 0.42 5.77 1.43; C -0.63 6.81 1.43; C 11.10 3.13 2.74; C 10.56 4.38 3.04; C 9.22 4.41 2.58; C 8.92 3.17 1.98; C 10.13 2.34 2.04"}}, {"copies": 6, "per_nm²": 3.7, "each_further_copy_eV": {"rev-vdW-DF2": 4.88, "r²SCAN+rVV10": 5.46, "optB88-vdW": 4.83, "RPBE": 7.18, "range": "2.35 eV, 42% of their mean size (0.63 eV without RPBE)", "signs": "agree"}, "mean_of_all_copies_eV": {"rev-vdW-DF2": 4.27, "r²SCAN+rVV10": 4.84, "optB88-vdW": 4.26, "RPBE": 6.34}, "in_rev-vdW-DF2": {"copies_by_their_bonds": {"C to 1 Mo (×3)": 3, "C to 1 Mo (×2); C to 2 Mo (×2); H to 1 Mo (×2)": 3}, "bonds_to_the_slab_Å": {"C–Mo": "2.25 to 2.65", "H–Mo": "2.09"}, "to_the_nearest_other_copy_Å": "3.30", "mean_bader_charge_e": -0.66, "work_function_eV": 3.78, "largest_move_of_a_slab_atom_Å": 0.18, "structure_Å": "C 11.03 11.85 2.80; C 10.27 13.00 2.97; C 8.97 12.79 2.40; C 8.94 11.46 1.90; C 10.26 10.87 2.07; C 2.55 7.60 2.79; C 1.80 8.75 2.98; C 0.50 8.55 2.42; C 0.45 7.23 1.91; C 1.77 6.63 2.07; C 6.79 3.35 2.79; C 6.04 4.51 2.98; C 4.74 4.31 2.41; C 4.69 2.98 1.90; C 6.01 2.39 2.07; C 8.48 7.92 2.17; C 9.76 7.49 2.60; C 10.05 6.20 2.11; C 8.85 5.70 1.43; C 7.87 6.80 1.45; C 4.24 12.16 2.17; C 5.52 11.73 2.60; C 5.80 10.44 2.11; C 4.61 9.95 1.43; C 3.62 11.05 1.45; C 0.00 3.67 2.17; C 1.27 3.24 2.60; C 1.56 1.96 2.11; C 0.36 1.46 1.43; C -0.62 2.56 1.45"}}, {"copies": 7, "per_nm²": 4.3, "each_further_copy_eV": {"rev-vdW-DF2": 7.5, "r²SCAN+rVV10": 8.16, "optB88-vdW": 7.27, "RPBE": 9.26, "range": "1.99 eV, 25% of their mean size (0.89 eV without RPBE)", "signs": "agree"}, "mean_of_all_copies_eV": {"rev-vdW-DF2": 4.73, "r²SCAN+rVV10": 5.31, "optB88-vdW": 4.69, "RPBE": 6.76}, "in_rev-vdW-DF2": {"copies_by_their_bonds": {"C to 1 Mo (×2)": 2, "C to 1 Mo (×2); C to 2 Mo": 2, "C to 1 Mo (×2); C to 2 Mo (×2); H to 1 Mo (×2)": 2, "C to 1 Mo; H to 1 Mo": 1}, "bonds_to_the_slab_Å": {"C–Mo": "2.27 to 2.60", "H–Mo": "2.11 to 2.16"}, "to_the_nearest_other_copy_Å": "3.03 to 3.26", "mean_bader_charge_e": -0.57, "work_function_eV": 3.99, "largest_move_of_a_slab_atom_Å": 0.22, "structure_Å": "C 9.02 12.27 3.66; C 8.83 11.98 2.31; C 9.62 10.81 1.96; C 10.24 10.39 3.20; C 9.89 11.28 4.20; C 1.48 5.35 2.65; C 2.52 6.03 1.96; C 3.73 5.23 2.12; C 3.37 4.12 2.93; C 2.00 4.18 3.22; C 0.15 8.82 2.24; C 0.42 10.12 1.69; C 1.72 10.53 2.19; C 2.12 9.56 3.15; C 1.19 8.53 3.18; C 8.41 4.72 2.18; C 9.72 5.05 2.60; C 10.11 6.31 2.13; C 8.95 6.92 1.45; C 7.89 5.89 1.45; C 5.65 2.01 1.99; C 6.48 1.48 3.00; C 5.85 0.38 3.61; C 4.58 0.22 3.00; C 4.43 1.19 1.99; C 4.78 8.49 2.18; C 4.88 9.86 1.74; C 6.24 10.32 2.01; C 6.88 9.26 2.75; C 6.03 8.18 2.84; C 12.93 0.66 2.14; C 13.38 1.86 1.44; C 12.24 2.80 1.42; C 11.09 2.08 2.00; C 11.58 0.83 2.46"}}, {"copies": 9, "per_nm²": 5.6, "each_further_copy_eV": {"rev-vdW-DF2": 7.66, "r²SCAN+rVV10": 8.4, "optB88-vdW": 7.55, "RPBE": 10.04, "range": "2.49 eV, 30% of their mean size (0.85 eV without RPBE)", "signs": "agree"}, "mean_of_all_copies_eV": {"rev-vdW-DF2": 5.38, "r²SCAN+rVV10": 6.0, "optB88-vdW": 5.33, "RPBE": 7.49}, "in_rev-vdW-DF2": {"copies_by_their_bonds": {"C to 1 Mo (×2); C to 2 Mo": 3, "C to 1 Mo (×2)": 3, "C to 1 Mo (×2); H to 1 Mo": 1, "C to 1 Mo (×2); C to 2 Mo; H to 1 Mo": 1, "C to 1 Mo; C to 2 Mo; H to 1 Mo": 1}, "bonds_to_the_slab_Å": {"C–Mo": "2.33 to 2.62", "H–Mo": "2.04 to 2.17"}, "to_the_nearest_other_copy_Å": "2.86 to 2.93", "mean_bader_charge_e": -0.49, "work_function_eV": 3.98, "largest_move_of_a_slab_atom_Å": 0.23, "structure_Å": "C 12.79 12.12 2.15; C 12.49 10.88 1.48; C 11.19 10.44 1.96; C 10.80 11.33 3.01; C 11.76 12.33 3.13; C 12.72 3.78 2.11; C 12.33 2.51 1.54; C 11.03 2.19 2.07; C 10.72 3.18 3.06; C 11.74 4.12 3.09; C 12.52 8.02 3.22; C 12.40 7.33 1.98; C 11.07 6.74 1.97; C 10.42 7.14 3.16; C 11.32 7.92 3.92; C 6.22 1.91 3.28; C 6.81 2.09 2.00; C 8.09 1.39 2.03; C 8.22 0.83 3.32; C 7.07 1.13 4.07; C 6.61 5.65 3.26; C 6.77 6.62 2.23; C 7.96 6.32 1.49; C 8.45 5.03 2.03; C 7.62 4.71 3.14; C 6.64 10.23 3.41; C 6.76 11.21 2.40; C 7.85 10.86 1.53; C 8.32 9.53 1.99; C 7.59 9.23 3.17; C 2.23 5.52 3.17; C 2.59 6.40 2.11; C 3.85 5.92 1.57; C 4.14 4.66 2.22; C 3.15 4.49 3.24; C 2.26 10.04 3.30; C 2.88 10.24 2.07; C 4.04 9.35 2.00; C 4.06 8.65 3.25; C 2.99 9.06 4.03; C 2.08 1.54 3.24; C 2.78 1.72 2.02; C 3.86 0.73 2.01; C 3.77 0.02 3.24; C 2.68 0.51 3.97"}}], "denser_layers": "The search stopped once further copies bound over 3.5 eV more weakly than a lone one on PET-MAD. Beyond 6 in the cell further copies bind over 3.5 eV more weakly than a lone one in rev-vdW-DF2, so those rows are forced packings. A real layer may saturate well before that.", "whether_the_methods_agree_on_further_copies": {"margin_eV": 0.05, "on_each_member's_sign": {"agree": 8, "disagree": 0}, "on_each_pair's_order": {"agree": 25, "disagree": 0, "too_close_to_tell": 3}}, "doubts": ["Some of these results are doubtful; see the notes after them."], "notes_on_the_results": {"doubts": ["The layer of 7 had the program's warning on its electronic state: density in vacuum.", "The layer of 9 had the program's warning on its electronic state: density in vacuum."]}, "run_times": ["a search for a fragment's layers with the learned potential PET-MAD (252 atoms): 7,038 s on 16 vCPUs (AMD EPYC).", "anneals by molecular dynamics, and relaxations with a learned potential, and not DFT, 8 runs (172 to 252 atoms): 116 to 165 s each on one shared H100.", "relaxations with a learned potential, and not DFT, 8 runs (172 to 252 atoms): 2 to 4 s each on one shared H100.", "rev-vdW-DF2 relaxation of a slab in our DFT code, 34 runs (162 to 252 atoms): 154 to 3,123 s each on 16 vCPUs (AMD EPYC, Intel Xeon).", "rev-vdW-DF2 single point on a slab in our DFT code, with a search for lower electronic states, 10 runs (162 to 252 atoms): 73 to 968 s each on 16 vCPUs (AMD EPYC, Intel Xeon).", "r²SCAN+rVV10 single point on a slab in our DFT code, with a search for lower electronic states, 9 runs (162 to 252 atoms): 229 to 1,260 s each on 16 vCPUs (AMD EPYC, Intel Xeon).", "optB88-vdW single point on a slab in our DFT code, with a search for lower electronic states, 9 runs (162 to 252 atoms): 88 to 348 s each on 16 vCPUs (AMD EPYC, Intel Xeon).", "RPBE single point on a slab in our DFT code, with a search for lower electronic states, 9 runs (162 to 252 atoms): 68 to 375 s each on 16 vCPUs (AMD EPYC, Intel Xeon)."]}